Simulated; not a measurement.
{"material": "amorphous SiO₂/largely crystalline HfO₂ with an oxide layer of 75% B and 25% Lu", "family": "dipole layers between amorphous silica and largely crystalline hafnia", "design": {"dopant": "Lu", "codopant": "B", "share": 75}, "added_cations_1e14_per_cm2": {"B": 5.44, "Lu": 1.81}, "method": "Learned potentials made this structure. NEP89 quenched the two films, and PET-MAD relaxed them, and then, with every mass set to 25 u, melted the middle of the stack at 5000 K, held it at 3200 K for 4.5 ps, cooled it to 1400 K in 9 ps and then to 100 K, and relaxed it. r²SCAN at 500 eV (PAW, Γ point, dipole correction) then relaxed it for up to 12 steps, towards 0.12 eV/Å. Atoms tagged 0 stayed where the potentials put them, and those tagged 2 moved as one body. The undoped stacks' and crystalline oxides' values were calculated beforehand in the DFT code, with the same PAW files. A threshold shift is the vacuum step of a blank, which is the same stack with a layer of HfO₂, less this stack's.", "check_against_measurements": "This method missed its check: for six elements, differences between mean shifts were 0.32 V off, where 0.25 was allowed and predicting no change gives 0.44. That supports a large change's direction, and not its size. The other quantities are unchecked. No measured shift was compared for B. No measured shift was compared for Lu.", "limits": "There is no silicon channel, gate metal or fixed charge, and the layer was put at the interface by hand. The potentials have no explicit long-range electrostatics. PET-MAD's energies favour large dipoles more than r²SCAN's do, so it probably exaggerates differences between layers. The slab's free faces can set its gap. The melt's height is fixed by an assumed volume for each oxide, which the added thickness mostly repeats.", "note": "This is one small glass. Its step scatters from glass to glass by 0.6 to 1.2 V, depending on the layer, so only the mean of many is a prediction. A state's shares are as the DFT code divides it among the atoms, and another division would give other shares.", "zero_of_the_shifts": "The blank only adds HfO₂ to HfO₂, which should shift nothing, yet its vacuum step lies 0.26 ± 0.05 V from that of the stack with no layer, for an unknown cause. So the zero of these shifts is unsure by about that much, and those from the blank were mostly more negative than the measured ones. This layer's mean shift is negative from the blank and positive from the stack with no layer, so the calculation doesn't show which way it moves a threshold.", "threshold_shift_of_all_cells_V": {"mean": -0.133, "standard_error": 0.079, "cells": 128, "mean_from_the_stack_with_no_layer": 0.132}, "r2SCAN": {"vacuum_step_hafnia_less_silica_eV": -2.095, "slab_gap_eV": 3.946, "highest_filled_state_shares": {"O": 0.9, "Si": 0.02, "Hf": 0.0, "B": 0.02, "Lu": 0.06}, "lowest_empty_state_shares": {"O": 0.39, "Si": 0.0, "Hf": 0.61, "B": 0.0, "Lu": 0.0}, "threshold_shift_V": 0.19, "largest_force_left_eV_per_angstrom": 0.098, "dopants": {"B": {"effective_coordination_number": 2.95, "oxygen_bond_angstrom": 1.379, "share_of_its_oxygens_on_Si": 0.41, "share_of_its_oxygens_on_Hf": 0.35}, "Lu": {"effective_coordination_number": 4.36, "oxygen_bond_angstrom": 2.155, "share_of_its_oxygens_on_Si": 0.36, "share_of_its_oxygens_on_Hf": 0.36}}, "Si_O_Si_bridges": 42, "oxygens_on_one_Si": 12, "O_O_bonds": 0}, "structure_from_the_learned_potentials": {"cell_angstrom": [10.5, 10.5, 29.0], "elements": "O O O O O Si O Si O O O O Si O Si O Si O Si O O O O Si O Si Si Si O Si O O O Si O Si Si O Si Si O O Si O O Si O Si O O O O O O O Si Si O O O O Si O O O O O O Si O O Si O Hf O O O O Hf Hf O O Hf O O Hf O O Hf O Hf O O O O O Hf O Hf O O O O O O O Hf O O O Hf Hf Hf O O Hf O Hf Hf O O O Hf Hf Hf O O O O O O Hf Hf Hf O O Hf O O O O O O Hf B O O O B B O O O B O B Lu O O B Lu O O O", "tags": "00010111010101100110000000010110111000000010110111001100010111111011110112222121121122112121222212112222122121122112121222111122211211121111121211111111111111111111", "positions_angstrom": [[1.98, 3.914, 8.015], [7.871, 2.614, 8.133], [5.545, 5.747, 6.637], [5.284, 0.537, 10.537], [4.013, 0.08, 6.057], [0.826, 0.187, 12.305], [3.57, 4.397, 10.753], [2.092, 4.504, 11.381], [9.98, 6.447, 5.255], [10.186, 5.296, 12.377], [4.756, 4.007, 8.405], [4.721, 2.077, 12.732], [0.583, 4.335, 8.745], [5.428, 8.343, 10.477], [9.684, 7.799, 14.2], [0.914, 9.46, 8.995], [7.845, 2.907, 6.518], [1.578, 1.118, 13.412], [2.065, 10.402, 9.592], [8.814, 4.104, 5.997], [8.344, 1.584, 5.683], [6.611, 7.559, 8.314], [1.002, 4.284, 5.601], [5.262, 9.753, 6.673], [1.362, 9.98, 6.481], [8.335, 0.04, 6.205], [10.143, 5.045, 6.096], [8.627, 1.505, 12.0], [5.351, 8.254, 6.05], [6.359, 7.179, 9.866], [1.219, 9.171, 12.652], [2.798, 0.661, 8.309], [2.003, 5.499, 12.65], [5.748, 1.717, 11.534], [2.858, 2.855, 14.2], [9.176, 7.733, 5.894], [5.084, 4.227, 6.835], [10.095, 8.07, 7.19], [2.203, 3.553, 6.427], [0.196, 9.522, 7.546], [6.27, 3.27, 6.267], [4.989, 9.603, 8.26], [4.447, 3.226, 13.87], [9.394, 0.018, 7.46], [8.965, 2.966, 12.638], [4.978, 4.29, 9.978], [2.123, 1.965, 6.122], [7.538, 7.02, 12.396], [7.075, 1.198, 12.329], [5.699, 5.723, 10.051], [6.756, 10.362, 6.544], [8.835, 9.25, 5.276], [6.189, 7.442, 13.11], [8.774, 7.957, 12.908], [10.26, 2.956, 8.917], [2.582, 0.539, 6.709], [6.294, 7.138, 6.767], [3.219, 9.505, 10.239], [7.734, 7.048, 6.086], [7.678, 7.227, 10.774], [8.582, 4.19, 10.391], [8.867, 4.469, 12.002], [4.757, 4.721, 13.53], [1.734, 3.038, 12.038], [1.338, 0.654, 10.826], [10.331, 5.324, 7.698], [5.876, 3.086, 10.64], [1.068, 4.903, 10.175], [8.759, 2.846, 9.46], [8.644, 1.539, 10.378], [3.7, 4.014, 6.019], [4.776, 9.659, 9.857], [5.073, 2.759, 15.325], [1.708, 7.377, 22.217], [5.205, 0.694, 23.745], [10.457, 1.008, 21.918], [5.204, 3.502, 23.683], [10.31, 3.426, 17.371], [8.708, 2.127, 22.212], [6.315, 3.939, 16.459], [0.658, 7.18, 13.722], [1.705, 0.695, 23.74], [3.501, 3.273, 19.516], [5.233, 5.684, 16.182], [5.209, 8.755, 23.691], [5.209, 7.378, 22.221], [1.049, 4.971, 19.366], [2.927, 9.798, 16.445], [3.458, 10.043, 23.316], [1.868, 10.153, 19.561], [10.459, 10.045, 23.314], [8.722, 2.263, 20.138], [3.457, 1.009, 21.925], [8.708, 5.942, 23.742], [5.203, 5.941, 23.744], [6.962, 8.786, 21.74], [10.475, 10.268, 19.527], [10.457, 6.261, 21.922], [5.157, 6.4, 18.077], [3.913, 5.009, 18.806], [1.706, 5.941, 23.738], [3.457, 6.262, 21.922], [1.704, 3.502, 23.677], [6.957, 6.262, 21.929], [9.886, 8.974, 15.274], [3.451, 3.531, 21.727], [10.455, 4.791, 23.307], [8.011, 4.134, 15.624], [10.457, 8.782, 21.736], [1.634, 7.501, 20.079], [10.46, 3.353, 19.547], [3.453, 4.791, 23.308], [5.206, 2.127, 22.216], [3.637, 7.912, 17.73], [7.248, 9.24, 15.895], [6.959, 10.044, 23.32], [6.554, 4.962, 18.312], [1.706, 2.126, 22.209], [6.898, 8.645, 19.641], [1.711, 8.753, 23.686], [8.706, 3.503, 23.681], [10.452, 3.532, 21.724], [10.354, 6.548, 19.403], [7.305, 3.668, 19.645], [8.747, 8.199, 16.76], [7.505, 10.375, 18.966], [6.955, 3.536, 21.73], [6.958, 1.012, 21.931], [8.709, 8.754, 23.694], [9.833, 6.403, 17.477], [5.147, 7.425, 20.023], [6.956, 4.792, 23.313], [5.812, 0.953, 18.465], [3.255, 8.763, 19.628], [8.971, 4.826, 19.68], [8.712, 0.696, 23.742], [9.745, 4.95, 16.006], [1.729, 2.435, 20.103], [4.963, 9.909, 19.462], [4.936, 8.559, 15.863], [8.635, 7.559, 20.164], [3.466, 8.785, 21.735], [6.934, 7.627, 17.93], [8.709, 7.381, 22.222], [0.387, 2.14, 17.245], [0.538, 4.909, 14.573], [3.954, 2.047, 17.972], [7.69, 5.391, 12.607], [5.966, 9.522, 16.086], [3.753, 8.804, 16.635], [6.964, 2.562, 17.901], [8.916, 6.72, 15.195], [5.361, 2.472, 20.071], [2.027, 2.384, 13.187], [9.974, 8.87, 18.308], [0.731, 5.551, 13.31], [3.276, 1.327, 16.062], [2.96, 7.875, 13.756], [1.313, 1.842, 16.383], [1.738, 8.11, 13.371], [4.662, 6.709, 14.201], [10.478, 1.363, 18.351], [9.722, 0.417, 12.464], [5.513, 0.227, 16.607]]}, "structure_after_r2SCAN": {"cell_angstrom": [10.5, 10.5, 29.0], "elements": "O O O O O Si O Si O O O O Si O Si O Si O Si O O O O Si O Si Si Si O Si O O O Si O Si Si O Si Si O O Si O O Si O Si O O O O O O O Si Si O O O O Si O O O O O O Si O O Si O Hf O O O O Hf Hf O O Hf O O Hf O O Hf O Hf O O O O O Hf O Hf O O O O O O O Hf O O O Hf Hf Hf O O Hf O Hf Hf O O O Hf Hf Hf O O O O O O Hf Hf Hf O O Hf O O O O O O Hf B O O O B B O O O B O B Lu O O B Lu O O O", "tags": "00010111010101100110000000010110111000000010110111001100010111111011110112222121121122112121222212112222122121122112121222111122211211121111121211111111111111111111", "positions_angstrom": [[1.98, 3.914, 8.015], [7.871, 2.614, 8.133], [5.545, 5.747, 6.637], [5.316, 0.527, 10.528], [4.013, 0.08, 6.057], [0.796, 0.236, 12.273], [3.554, 4.385, 10.741], [2.077, 4.535, 11.353], [9.98, 6.447, 5.255], [10.186, 5.339, 12.344], [4.756, 4.007, 8.405], [4.65, 2.052, 12.689], [0.583, 4.335, 8.745], [5.388, 8.324, 10.467], [9.656, 7.858, 14.131], [0.914, 9.46, 8.995], [7.845, 2.907, 6.518], [1.567, 1.16, 13.384], [2.056, 10.415, 9.587], [8.814, 4.104, 5.997], [8.344, 1.584, 5.683], [6.611, 7.559, 8.314], [1.002, 4.284, 5.601], [5.262, 9.753, 6.673], [1.362, 9.98, 6.481], [8.335, 0.04, 6.205], [10.143, 5.045, 6.096], [8.603, 1.557, 12.007], [5.351, 8.254, 6.05], [6.336, 7.178, 9.852], [1.179, 9.222, 12.611], [2.798, 0.661, 8.309], [2.006, 5.535, 12.628], [5.73, 1.72, 11.52], [2.812, 2.929, 14.142], [9.176, 7.733, 5.894], [5.084, 4.227, 6.835], [10.095, 8.07, 7.19], [2.203, 3.553, 6.427], [0.196, 9.522, 7.546], [6.27, 3.27, 6.267], [4.989, 9.603, 8.26], [4.418, 3.224, 13.804], [9.394, 0.018, 7.46], [8.96, 3.02, 12.625], [4.967, 4.292, 9.975], [2.123, 1.965, 6.122], [7.527, 7.053, 12.355], [7.053, 1.264, 12.358], [5.685, 5.722, 10.064], [6.756, 10.362, 6.544], [8.835, 9.25, 5.276], [6.18, 7.469, 13.08], [8.758, 8.015, 12.836], [10.26, 2.956, 8.917], [2.582, 0.539, 6.709], [6.294, 7.138, 6.767], [3.214, 9.543, 10.255], [7.734, 7.048, 6.086], [7.666, 7.245, 10.738], [8.58, 4.222, 10.365], [8.866, 4.512, 11.967], [4.794, 4.697, 13.437], [1.664, 3.081, 12.003], [1.316, 0.696, 10.8], [10.331, 5.324, 7.698], [5.863, 3.092, 10.642], [1.057, 4.943, 10.157], [8.755, 2.864, 9.453], [8.612, 1.574, 10.388], [3.7, 4.014, 6.019], [4.771, 9.66, 9.853], [5.013, 2.761, 15.268], [1.515, 7.455, 22.116], [5.013, 0.772, 23.644], [10.265, 1.085, 21.817], [5.012, 3.579, 23.581], [10.2, 3.457, 17.276], [8.516, 2.204, 22.111], [6.229, 3.986, 16.36], [0.638, 7.241, 13.694], [1.513, 0.772, 23.639], [3.323, 3.316, 19.401], [5.107, 5.706, 16.079], [5.016, 8.832, 23.59], [5.016, 7.456, 22.12], [0.882, 5.018, 19.262], [2.804, 9.814, 16.288], [3.266, 10.12, 23.215], [1.687, 10.197, 19.464], [10.267, 10.122, 23.213], [8.53, 2.332, 20.039], [3.264, 1.086, 21.823], [8.515, 6.019, 23.641], [5.01, 6.018, 23.643], [6.769, 8.864, 21.638], [10.293, 10.304, 19.453], [10.265, 6.338, 21.821], [5.02, 6.447, 17.953], [3.804, 5.042, 18.719], [1.513, 6.018, 23.637], [3.264, 6.339, 21.821], [1.511, 3.579, 23.576], [6.764, 6.34, 21.828], [9.811, 9.027, 15.219], [3.258, 3.608, 21.626], [10.262, 4.868, 23.206], [7.935, 4.201, 15.56], [10.264, 8.859, 21.635], [1.458, 7.559, 19.988], [10.284, 3.406, 19.438], [3.261, 4.869, 23.207], [5.014, 2.204, 22.114], [3.481, 7.954, 17.627], [7.134, 9.267, 15.796], [6.766, 10.122, 23.219], [6.443, 5.035, 18.197], [1.514, 2.204, 22.108], [6.713, 8.701, 19.539], [1.518, 8.83, 23.585], [8.513, 3.58, 23.58], [10.26, 3.61, 21.623], [10.174, 6.585, 19.325], [7.121, 3.727, 19.548], [8.633, 8.236, 16.658], [7.323, 10.445, 18.9], [6.763, 3.613, 21.628], [6.765, 1.089, 21.83], [8.516, 8.831, 23.593], [9.678, 6.432, 17.404], [4.973, 7.478, 19.921], [6.763, 4.869, 23.212], [5.636, 0.997, 18.358], [3.076, 8.811, 19.514], [8.798, 4.883, 19.602], [8.52, 0.773, 23.64], [9.677, 4.997, 15.924], [1.541, 2.48, 20.007], [4.779, 9.967, 19.366], [4.828, 8.556, 15.787], [8.456, 7.634, 20.073], [3.273, 8.862, 21.634], [6.782, 7.687, 17.835], [8.516, 7.458, 22.121], [0.226, 2.144, 17.158], [0.53, 4.965, 14.548], [3.772, 2.084, 17.868], [7.696, 5.433, 12.583], [5.846, 9.53, 15.995], [3.625, 8.824, 16.518], [6.785, 2.614, 17.817], [8.869, 6.764, 15.098], [5.174, 2.525, 19.974], [1.98, 2.432, 13.143], [9.814, 8.918, 18.225], [0.724, 5.579, 13.276], [3.124, 1.359, 15.943], [2.932, 7.942, 13.693], [1.137, 1.809, 16.293], [1.701, 8.167, 13.323], [4.601, 6.706, 14.099], [10.278, 1.393, 18.262], [9.703, 0.475, 12.471], [5.386, 0.233, 16.515]]}, "run_times": ["melt and quench of 2 cells with the learned potential PET-MAD, 64 runs (164 atoms): 1,990 to 3,538 s each on 4 vCPUs (AMD EPYC, Intel Xeon).", "r²SCAN relaxation, 128 runs (164 atoms): 103 to 1,039 s each on 16 vCPUs (AMD EPYC, Intel Xeon).", "HSE06 single point, 4 runs (164 atoms): 439 to 869 s each on 16 vCPUs (AMD EPYC, Intel Xeon)."]}